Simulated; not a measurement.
{"formula": "K2PbHfTe4", "space_group": "P2/m", "property": "spin–orbit splittings at the band edges", "method": {"name": "r²SCAN with spin–orbit coupling", "program": "dft", "known_error": "In our tests on 11 semiconductors with no atom heavier than tellurium, r²SCAN's split-off energies were typically 5% under the measured ones (in Carrier and Wei, arXiv:cond-mat/0403409), while its gaps are usually too narrow, and its spin splittings have had only one test against measurement (Sakano et al., arXiv:1205.3005)."}, "notes": ["The bands, and so the gap, were made self-consistent with spin–orbit coupling, with no atom moved.", "The crystal has an inversion, which with time reversal keeps every level twofold, so no band's spins are split.", "Coordinates of k are in the reciprocal axes of the conventional cell.", "The remaining notes are on the crystal's structure and ground state.", "Without spin–orbit coupling, the gap in r²SCAN+rVV10 of a compound of Pb, Bi or Po can be far wider than the real one, as it is in PbTe and Bi₂Te₃.", "With spin–orbit coupling a gap in r²SCAN+rVV10 is usually too narrow, so it needn't be nearer the real one than the gap without."], "values": {"r²SCAN_gap_without_the_coupling_eV": 0.56, "r²SCAN_gap_with_the_coupling_eV": 0.43, "valence_top_at": "zone-boundary point k = (0.5, 0, 0)", "conduction_bottom_at": "zone-boundary point k = (0.5, 0, −0.5)", "valence_spin_splitting_meV": 0, "valence_spin_splitting_coefficient_α_eV_Å": 0, "conduction_spin_splitting_meV": 0, "conduction_spin_splitting_coefficient_α_eV_Å": 0}, "structure": {"cell": {"a": 7.876, "b": 4.367, "c": 8.367, "beta": 106.51}, "sites": [["K", "1a", 0, 0, 0], ["K", "1e", 0.5, 0.5, 0], ["Pb", "1f", 0, 0.5, 0.5], ["Hf", "1g", 0.5, 0, 0.5], ["Te", "2m", 0.2662, 0, 0.7103], ["Te", "2n", 0.2885, 0.5, 0.2995]], "relaxed_in": "r²SCAN+rVV10", "starting_structure": "a calculated one from the Alexandria database"}, "ground_state": {"method": "r²SCAN+rVV10", "program": "dft", "energy_above_hull_meV_per_atom": 6, "magnetic_order": "none"}, "notes_on_the_results": {"notes": ["Without the coupling, the valence edge at the zone-boundary point k = (0.5, 0, 0) has three levels within 894 meV. With it, the second pair of levels there lies 405 meV lower than the first, and the third 1.20 eV lower. The closest fit to one threefold level has a split-off energy of 704 meV. That doesn't count as a value, since levels so far apart may be unrelated, and fit by chance.", "Without the coupling, the conduction edge isn't a threefold level that lies clear of the other bands, so it gets no split-off energy."]}, "run_times": {"this_property": ["r²SCAN single point, 2 runs (8 atoms): 6 s (36 k-points) and 20 s (140 k-points) on 4 vCPUs (Intel Xeon).", "r²SCAN single point with band energies (8 atoms, 80 k-points, bands at 139 k-points): 18 s on 16 vCPUs (Intel Xeon).", "r²SCAN single point with band energies, 3 runs (8 atoms, 80 k-points): from 15 s (bands at 10 k-points) to 22 s (bands at 35 k-points) on 4 vCPUs (Intel Xeon), summing to 53 s.", "r²SCAN+SOC single point with band energies (8 atoms, 54 k-points, with a search for the band edges over many further k-points): 13 s on 16 vCPUs (AMD EPYC).", "Together these used 14 vCPU-minutes."]}}